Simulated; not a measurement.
{"material": "amorphous Al₅₆Zr₁₇La₁₆Ti₁₁ oxide", "nominal_atomic_percent": {"Al": 21.21, "La": 6.06, "O": 62.12, "Ti": 4.17, "Zr": 6.44}, "how_its_cells_were_made": "The learned potential PET-MAD-S 1.6 cooled 6 melts of about 102 atoms (starting temperature 3000 to 3500 K) at 66 to 78 K/ps, with its pressure corrected to DFT's, to 45% of their starting temperature, and then to 300 K in a few ps. VASP, in r²SCAN+rVV10 without spin, then relaxed each glass's atoms and volume at 0 K. Springs kept the hot anions from pairing. So fast a quench leaves more disorder than a real glass has, and the composition may really crystallise or unmix.", "cells": 6, "density": {"method": "The volume that VASP's r²SCAN+rVV10 gave after the learned potential's quench.", "known_error": "It was 4% from the measured density (root mean square) in 45 oxide glasses and dense films.", "g_per_cm3": 4.38}, "thermal_conductivity": {"method": "Calculated by the harmonic theory of Allen and Feldman, in r²SCAN+rVV10 without spin, by our plane-wave PAW DFT code. That relaxed each cell's atoms again at its volume, to 0.003 eV/Å, and found its force constants by perturbation theory, at 500 eV and Γ. They were interpolated to 4×4×4 wavevectors, with the long-ranged forces of the Born charges. A mode's diffusivity sums its couplings to the others by the heat flux, and we gave that sum's delta function a Gaussian's standard deviation of 1.2 to 1.3 meV, which is four spacings of the lower half of the modes. The modes have Bose–Einstein statistics, and the structure is frozen at every temperature. Anharmonicity, the long free paths of sound waves, any electrons' heat and a film's interfaces are left out.", "known_error": "It usually reads low, and it failed its check on films. For about 55 bulk oxide glasses at room temperature, it gave a median 0.8 of the measured value, and 0.65 to 1.1 for eight in ten. About a quarter of those were measured as diffusivities, which we multiplied by our own heat capacities. For 19 oxide and nitride films the median was 0.8 too, but that range was 0.5 to 1.6, and it predicted the changes between one laboratory's films no better than assuming none. In–Zn and In–Ga–Zn oxides read 0.45 to 0.75, and no oxide of Hf or Zr could be checked. Other temperatures are nearly unchecked, and the cold values can be much lower still, as Si₃N₄'s was at 100 K.", "numerical_tests": "In tests on three to fourteen oxide cells each, other k-points, a higher cutoff or HSE06 moved the value at 300 K by under 2%. Twice the atoms moved Al₂O₃'s by 2%, and SiO₂'s by −1 ± 8%. VASP's force constants, with our own sum, agreed within 3% in two cells.", "at_300_k_w_per_m_k": 1.02, "its_standard_error_over_the_cells": 0.03, "by_cell_at_300_k_w_per_m_k": {"1": 1.11, "2": 0.945, "3": 1.08, "4": 1.01, "5": 0.98, "6": 0.991}, "thermal_diffusivity_at_300_k_mm2_per_s": 0.424, "by_temperature_w_per_m_k": {"100 K": 0.437, "150 K": 0.65, "200 K": 0.812, "250 K": 0.932, "300 K": 1.02, "400 K": 1.13, "500 K": 1.19, "600 K": 1.23}}, "minimum_thermal_conductivity": {"method": "Cahill and Pohl's formula, for comparison, with the speeds of sound from Voigt's averages of VASP's r²SCAN+rVV10 elastic constants. For those a learned potential proposed how the ions follow a strain.", "known_error": "For about 75 oxides and nitrides, the value at 300 K was a median 1.0 times the measured one, and 0.7 to 1.6 for eight in ten. Such cells' Young's moduli average about a fifth under the measured ones, so the speeds are probably a tenth low.", "longitudinal_and_transverse_speeds_km_per_s": [6.29, 3.39], "at_300_k_w_per_m_k": 1.2, "at_high_temperature_w_per_m_k": 1.4}, "thermodynamics": {"method": "Our harmonic sums over the same r²SCAN+rVV10 modes of our DFT code, at constant volume.", "known_error": "They weren't checked against measurements. They leave out anharmonicity, expansion, the glass transition and the configurational entropy.", "heat_capacity_j_per_g_k": {"100 K": 0.193, "150 K": 0.312, "200 K": 0.411, "250 K": 0.489, "300 K": 0.548, "400 K": 0.628, "500 K": 0.674, "600 K": 0.703}, "vibrational_entropy_at_300_k_j_per_k_and_mole_of_atoms": 16.5, "zero_point_energy_mev_per_atom": 79.0}, "vibrations": {"method": "Our sums over the same harmonic r²SCAN+rVV10 modes and Allen–Feldman diffusivities of our DFT code, with the cells pooled. A participation ratio is 1 where all atoms share a mode's energy equally.", "known_error": "They weren't checked against measurements. In four cells of various glasses, VASP's wavenumbers agreed within about 5 cm⁻¹ (root mean square). So small a cell describes the lowest band poorly, and overstates a localised mode's participation ratio.", "columns": ["per cent of the modes", "their mean diffusivity in mm²/s", "per cent of the conductivity at 300 K", "their mean participation ratio at Γ", "per cent of the infrared intensity at Γ, by the Born charges of every cell"], "by_wavenumber_per_cm": {"0 to 50": [0.8, 1.387, 3.7, 0.1, 0.1], "50 to 100": [4.9, 0.606, 9.8, 0.16, 0.8], "100 to 150": [7.0, 0.504, 11.5, 0.26, 1.8], "150 to 200": [7.4, 0.481, 11.3, 0.4, 3.4], "200 to 250": [7.7, 0.457, 10.6, 0.45, 3.8], "250 to 300": [8.0, 0.433, 10.1, 0.46, 5.4], "300 to 350": [7.5, 0.42, 8.7, 0.46, 6.2], "350 to 400": [7.3, 0.41, 7.8, 0.46, 8.4], "400 to 450": [6.8, 0.392, 6.4, 0.44, 8.7], "450 to 500": [6.2, 0.351, 4.9, 0.4, 8.1], "500 to 550": [5.7, 0.313, 3.6, 0.37, 9.2], "550 to 600": [5.3, 0.294, 2.9, 0.34, 9.0], "600 to 650": [5.1, 0.303, 2.6, 0.34, 8.0], "650 to 700": [4.6, 0.284, 2.0, 0.31, 7.6], "700 to 750": [4.3, 0.259, 1.5, 0.27, 6.3], "750 to 800": [4.0, 0.242, 1.1, 0.22, 4.2], "800 to 850": [3.6, 0.233, 0.9, 0.19, 4.1], "850 to 900": [2.5, 0.217, 0.5, 0.12, 3.4], "900 to 950": [1.2, 0.208, 0.2, 0.07, 1.3], "950 to 1000": [0.2, 0.126, 0.0, 0.06, 0.3]}}, "dielectric_response": {"method": "Perturbation theory in r²SCAN+rVV10 by our DFT code, on a shifted 2×2×2 mesh, with the ions' part from the harmonic modes at Γ. One soft mode can dominate that part in a cell, so these are medians over every cell.", "known_error": "These weren't themselves checked against measurements. In 356 oxide cells both constants were a median 2% above those of a method in VASP, whose static constant erred by about 25% against measured oxides. That one was 1.6 to 1.8 times too high for five of nine films with much La or Zr, and only 0.4 to 0.6 of the four highest measured constants, those of Nb₂O₅, SrTa₂O₆, LaLuO₃ and a bismuth borate.", "electronic_dielectric_constant": 3.65, "static_dielectric_constant": 14.3, "mean_born_charges_e": {"Al": 2.87, "La": 4.13, "O": -2.17, "Ti": 4.35, "Zr": 4.78}}, "run_times": ["r²SCAN+rVV10 relaxation, perturbation theory with a field and Allen–Feldman sums in our DFT code, 6 runs (98 to 103 atoms): 433 to 505 s each on 16 vCPUs (AMD EPYC)."]}